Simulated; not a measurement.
{"formula": "Ca5AuSn4", "space_group": "P4/mmm", "property": "Bader charges", "method": {"name": "r²SCAN, with Bader's analysis of the density", "program": "our DFT code", "known_error": "In our tests on over 100 crystals, our DFT code's and VASP's mean charges of an element differed by 0.01 e in the median, and by about 0.3 e at most, in perchlorates, where our DFT code's match a calculation with all the electrons."}, "notes": ["A Bader charge is not an oxidation state: in a salt it's usually smaller, and in an alloy it also counts how the atoms share the space.", "Our own script averages the atoms' charges, and gives any maximum of the density on a bond between two like atoms of a non-metal or metalloid to those atoms.", "Electrons between the atoms, as in an electride, count as an atom's unless the density has a maximum there.", "The values leave out spin–orbit coupling."], "structure": {"cell": {"a": 3.535, "c": 21.571}, "sites": [["Ca", "1a", 0, 0, 0], ["Ca", "2g", 0, 0, 0.2087], ["Ca", "2g", 0, 0, 0.4144], ["Au", "1d", 0.5, 0.5, 0.5], ["Sn", "2h", 0.5, 0.5, 0.1044], ["Sn", "2h", 0.5, 0.5, 0.3127]], "relaxed_in": "r²SCAN", "starting_structure": "a calculated one from the Alexandria database"}, "values": {"mean_charges_e": {"Ca": 1.33, "Au": -1.4, "Sn": -1.32}, "mean_basin_volumes_Å3": {"Ca": 14.9, "Au": 33.2, "Sn": 40.5}}, "ground_state": {"method": "r²SCAN", "program": "our DFT code", "energy_above_hull_meV_per_atom": 54, "magnetic_order": "none"}, "run_times": {"this_property": ["Our DFT code, r²SCAN single point with Bader charges (10 atoms, 392 k-points): 23 s on 4 vCPUs (AMD EPYC)."]}}